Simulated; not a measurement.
{"formula": "Ba3P4O13", "space_group": "P1", "property": "electric field gradients and quadrupole couplings", "method": {"name": "r²SCAN", "program": "dft", "known_error": "In our tests on 74 crystals, 83 quadrupole couplings of various elements lay typically 10% from the measured ones, and within 25% four times in five, though small ones can be far off."}, "notes": ["The gradients are for atoms at rest. Vzz is the tensor's principal value of largest size. A coupling is the size of eQVzz/h, for the isotope's tabulated quadrupole moment Q (Stone, IAEA, INDC(NDS)-0833, 2021). A site's number counts its element's sites in the structure's order.", "The remaining notes are on the crystal's structure and ground state.", "The gap in r²SCAN is typically 20 to 30% too narrow, by our tests."], "caution": "Some of these results are doubtful; see the notes after them.", "values": {"sites": {"Ba1": {"Vzz_1e21_V_per_m2": -7.49, "asymmetry": 0.88, "isotope": "137Ba", "quadrupole_coupling_size_MHz": 42.8, "highest_NQR_line_MHz": 24.0}, "Ba2": {"Vzz_1e21_V_per_m2": 11.6, "asymmetry": 0.82, "isotope": "137Ba", "quadrupole_coupling_size_MHz": 66.4, "highest_NQR_line_MHz": 36.8}, "Ba3": {"Vzz_1e21_V_per_m2": -4.99, "asymmetry": 0.89, "isotope": "137Ba", "quadrupole_coupling_size_MHz": 28.5, "highest_NQR_line_MHz": 16.0}, "P1": {"Vzz_1e21_V_per_m2": 6.67, "asymmetry": 0.22}, "P2": {"Vzz_1e21_V_per_m2": -6.63, "asymmetry": 0.84}, "P3": {"Vzz_1e21_V_per_m2": -6.93, "asymmetry": 0.79}, "P4": {"Vzz_1e21_V_per_m2": 6.92, "asymmetry": 0.29}, "O1": {"Vzz_1e21_V_per_m2": 8.22, "asymmetry": 0.15, "Vzz_axis": "towards a neighbouring P", "isotope": "17O", "quadrupole_coupling_size_MHz": 5.09, "highest_NQR_line_MHz": 1.52}, "O2": {"Vzz_1e21_V_per_m2": 7.93, "asymmetry": 0.17, "Vzz_axis": "towards a neighbouring P", "isotope": "17O", "quadrupole_coupling_size_MHz": 4.91, "highest_NQR_line_MHz": 1.46}, "O3": {"Vzz_1e21_V_per_m2": 8.1, "asymmetry": 0.16, "Vzz_axis": "towards a neighbouring P", "isotope": "17O", "quadrupole_coupling_size_MHz": 5.01, "highest_NQR_line_MHz": 1.5}, "O4": {"Vzz_1e21_V_per_m2": 8.16, "asymmetry": 0.21, "Vzz_axis": "towards a neighbouring P", "isotope": "17O", "quadrupole_coupling_size_MHz": 5.05, "highest_NQR_line_MHz": 1.5}, "O5": {"Vzz_1e21_V_per_m2": 7.68, "asymmetry": 0.11, "Vzz_axis": "towards a neighbouring P", "isotope": "17O", "quadrupole_coupling_size_MHz": 4.75, "highest_NQR_line_MHz": 1.42}, "O6": {"Vzz_1e21_V_per_m2": 12.7, "asymmetry": 0.57, "Vzz_axis": "at 23° to its shortest bond (to P)", "isotope": "17O", "quadrupole_coupling_size_MHz": 7.86, "highest_NQR_line_MHz": 2.23}, "O7": {"Vzz_1e21_V_per_m2": 7.93, "asymmetry": 0.22, "Vzz_axis": "towards a neighbouring P", "isotope": "17O", "quadrupole_coupling_size_MHz": 4.91, "highest_NQR_line_MHz": 1.46}, "O8": {"Vzz_1e21_V_per_m2": 8.27, "asymmetry": 0.25, "Vzz_axis": "towards a neighbouring P", "isotope": "17O", "quadrupole_coupling_size_MHz": 5.12, "highest_NQR_line_MHz": 1.52}, "O9": {"Vzz_1e21_V_per_m2": 8.3, "asymmetry": 0.12, "Vzz_axis": "towards a neighbouring P", "isotope": "17O", "quadrupole_coupling_size_MHz": 5.14, "highest_NQR_line_MHz": 1.54}, "O10": {"Vzz_1e21_V_per_m2": 15.1, "asymmetry": 0.17, "Vzz_axis": "towards a neighbouring P", "isotope": "17O", "quadrupole_coupling_size_MHz": 9.38, "highest_NQR_line_MHz": 2.8}, "O11": {"Vzz_1e21_V_per_m2": 8.0, "asymmetry": 0.22, "Vzz_axis": "towards a neighbouring P", "isotope": "17O", "quadrupole_coupling_size_MHz": 4.95, "highest_NQR_line_MHz": 1.47}, "O12": {"Vzz_1e21_V_per_m2": 13.0, "asymmetry": 0.48, "Vzz_axis": "at 23° to its shortest bond (to P)", "isotope": "17O", "quadrupole_coupling_size_MHz": 8.03, "highest_NQR_line_MHz": 2.31}, "O13": {"Vzz_1e21_V_per_m2": 7.99, "asymmetry": 0.23, "Vzz_axis": "towards a neighbouring P", "isotope": "17O", "quadrupole_coupling_size_MHz": 4.95, "highest_NQR_line_MHz": 1.47}}}, "structure": {"cell": {"a": 5.707, "b": 7.271, "c": 8.041, "alpha": 83.44, "beta": 75.96, "gamma": 70.61}, "sites": [["Ba", "1a", 0, 0, 0], ["Ba", "1a", 0.2882, 0.1737, 0.4493], ["Ba", "1a", 0.6488, 0.5931, 0.2227], ["P", "1a", 0.3073, 0.3934, 0.038], ["P", "1a", 0.6312, 0.7955, 0.762], ["P", "1a", 0.6443, 0.3769, 0.6998], ["P", "1a", 0.9709, 0.7796, 0.4226], ["O", "1a", 0.0354, 0.5618, 0.413], ["O", "1a", 0.1009, 0.2981, 0.1056], ["O", "1a", 0.1913, 0.8606, 0.3614], ["O", "1a", 0.2145, 0.6129, 0.0457], ["O", "1a", 0.3893, 0.9093, 0.7082], ["O", "1a", 0.4036, 0.3445, 0.8337], ["O", "1a", 0.5375, 0.2961, 0.1185], ["O", "1a", 0.5802, 0.4002, 0.5276], ["O", "1a", 0.6516, 0.8365, 0.9357], ["O", "1a", 0.6738, 0.5669, 0.7627], ["O", "1a", 0.7497, 0.8933, 0.3371], ["O", "1a", 0.871, 0.8255, 0.6281], ["O", "1a", 0.8818, 0.2176, 0.7213]], "relaxed_in": "r²SCAN", "starting_structure": "a calculated one from the Materials Project"}, "ground_state": {"method": "r²SCAN", "program": "dft", "energy_above_hull_meV_per_atom": 2, "magnetic_order": "none"}, "notes_on_the_results": {"notes": ["By Löwdin's projections, O10's p orbital along the axis of Vzz holds 1.48 electrons, and the two across it 1.83 each on average; O12's p orbital along the axis of Vzz holds 1.48 electrons, and the two across it 1.80 each on average; O6's p orbital along the axis of Vzz holds 1.48 electrons, and the two across it 1.80 each on average. These counts move charge from anions to cations, so they compare only between sites with like neighbours, and to about 0.03 electron. In our tests such counts followed large changes of a gradient, but not always those of about 10%.", "Where the asymmetry is near 1, Vzz's sign and axis say little."]}, "run_times": {"this_property": ["r²SCAN single point with electric field gradients (20 atoms, 140 k-points): 17 s on 16 vCPUs (AMD EPYC).", "r²SCAN single point (20 atoms, 140 k-points): 29 s on 16 vCPUs (AMD EPYC).", "Together these used 12 vCPU-minutes."]}}